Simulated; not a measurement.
{"formula": "Bi2MgO4", "space_group": "C2/m", "property": "point defect", "of": {"defect": "F on O's site", "site": ["O", "4i", 0.3779, 0, 0.5502]}, "method": {"name": "HSE06 supercell at one k-point, with the atoms held where r²SCAN left them after a search in PBEsol, and corrected for its size", "program": "VASP 6.6.1, with our DFT code for the band gap and the permittivities, and pydefect 0.10.1 for the correction"}, "notes": ["Charges from +1 to −1 were calculated, in a supercell of 56 atoms whose images lie 9.5 Å apart. There, at one mean-value k-point, away from Γ, VASP relaxed twelve defect structures with PBEsol, and then, with r²SCAN, the best at each charge that the defect held. A relaxation stops, often at its first step in the second functional, once it is predicted to gain under 4 meV more in the first or 8 meV in the second, and that gain is counted. One that runs out of steps may have up to 50 meV left. The size correction (after Kumagai and Oba) uses a static permittivity of 8 to 42 by axis. Of two sites it is on the one that is lowest at a charge of +1, by 0.10 eV in PBEsol. Its other charges were started only there, and on another site its levels may differ.", "Only the nearest neighbours are listed, so longer bonds may be left out.", "In such a compound of Bi, HSE06's gap may be too wide as well as too narrow, and the levels' depths err with it."], "caution": "Some of these results are doubtful; see the notes after them.", "structure": {"cell": {"a": 10.306, "b": 3.365, "c": 6.701, "beta": 115.17}, "sites": [["Bi", "4i", 0.2051, 0, 0.2265], ["Mg", "2c", 0, 0, 0.5], ["O", "4i", 0.1679, 0, 0.8056], ["O", "4i", 0.3779, 0, 0.5502]], "relaxed_in": "r²SCAN", "starting_structure": "a calculated one from the Materials Project"}, "values": {"host_band_gap_eV": 3.23, "stable_charges": [1, -1], "further_charges_may_be_stable": true, "transition_levels": [{"charges": "+1/-1", "above_valence_band_eV": 3.11, "below_conduction_band_eV": 0.12}]}, "ground_state": {"method": "r²SCAN", "program": "our DFT code", "energy_above_hull_meV_per_atom": 49, "magnetic_order": "none"}, "notes_on_the_results": {"notes": ["VASP then ran HSE06 on four of the defect's structures and on the perfect cell, with the atoms held. Those are the states that were stable in r²SCAN or might become so, and the hybrid hasn't tested any other charge. The valence-band top is the perfect cell's highest level, moved by r²SCAN's step from its k-point to the true top, and the gap of 3.2 eV is HSE06's by our DFT code. These values leave out spin–orbit coupling, which narrows the ground state's gap by 0.08 eV.", "As the Fermi level rises through the gap, the defect's charge goes from +1 to −1. (+1/−1) lies 3.11 eV above the valence-band top and 0.12 eV below the conduction-band bottom. It takes more than one electron at once (negative U), and there the charge 0 lies 0.10 eV higher by a hydrogen-like estimate.", "Counting from the valence-band top, the study from r²SCAN's energies, in the same gap, has (+1/0) at 3.02 eV; (0/−1) at 3.10 eV. That study's energy at a charge of 0 isn't plain r²SCAN's, whose self-interaction tends to spread a carrier. The trapped electron's energy is taken from its orbital, as calculated in the same structure without that carrier.", "At a charge of +1, it has 2 Mg at 2.24 Å, 3 Bi at 2.44 to 2.79 Å and 2 O at 2.72 Å, where O had 3 Bi at 2.14 to 2.63 Å, 2 Mg at 2.21 Å and 2 O at 2.79 Å. At a charge of −1, it has 2 Mg at 2.12 Å, where O had 1 Bi at 2.14 Å and 2 Mg at 2.21 Å (of which 1 Bi is now 3.26 Å away), and lies 0.3 Å off the site, and one Bi atom has moved 0.9 Å away from the defect's site.", "A charge of 0 came out stable in r²SCAN, and here its energy is only an estimate, so the level that skips it may be false.", "The remaining notes are on the crystal's structure and ground state.", "The crystal's relaxation began in space group C2/m with 14 atoms in the primitive cell, and ended within 0.03 Å of a smaller cell in that group.", "Another structure of this formula, one built by analogy with a form of MgSb₂O₄, in space group P4_2/mbc, lies 39 meV per atom below the crystal.", "Without spin–orbit coupling, a wide gap in r²SCAN of an oxide of Bi is typically within about 10% of the measured edge of absorption."], "on_the_method": {"known_error": "Twenty donors' levels were 0.13 eV from measured ones on average, but the eight deeper than 0.1 eV were 0.3 off and the worst 1.2."}}, "run_times": {"this_property": ["Our DFT code, r²SCAN single point, 2 runs (7 atoms): 7 s (108 k-points) and 19 s (450 k-points) on 4 vCPUs.", "Our DFT code, HSE06 single point with band energies (7 atoms, 108 k-points, bands at 3 k-points): 45 s on 16 vCPUs (Intel Xeon).", "Our DFT code, r²SCAN single point with band energies (7 atoms, 225 k-points, bands at 4 k-points): 9 s on 4 vCPUs (Intel Xeon Platinum 8488C).", "Our DFT code, r²SCAN DFPT Γ-point phonons, permittivity and Born charges with their ground state (7 atoms, 108 k-points, further k-points of its own for the field's response): 13 s on 16 vCPUs (AMD EPYC).", "pydefect, finite-size charge corrections, 19 runs: 2 to 5 s each on 4 vCPUs, summing to 50 s.", "Its runs, timed or not, include those on the perfect crystal, and the semilocal search for the defect's structures."]}}